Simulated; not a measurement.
{"formula": "YCrTaO6", "space_group": "P-31c", "property": "electric field gradients and quadrupole couplings", "method": {"name": "r²SCAN+U (U = 1 eV on Cr)", "program": "dft", "known_error": "In our tests on 74 crystals, none a known magnet or with a U, 83 quadrupole couplings lay typically 10% from the measured ones, but small ones can be far off, and in four salts with nearly degenerate d orbitals Fe's Mössbauer splittings were mostly 1.6 to 3 times too large."}, "notes": ["The gradients are for atoms at rest. Vzz is the tensor's principal value of largest size. A coupling is the size of eQVzz/h, for the isotope's tabulated quadrupole moment Q (Stone, IAEA, INDC(NDS)-0833, 2021).", "Spin–orbit coupling is left out, which can move the gradients at and beside Ta. In our tests it moved some heavy elements' by next to nothing, and Bi's in Bi₂Se₃ by over half.", "The gradients are those of the magnetic state, whose order, uneven filling of the orbitals or slight distortion can give a site a gradient or an asymmetry that the structure's symmetry forbids. Where it makes a site's atoms differ, the largest is given. An NQR line leaves out the hyperfine field of that order, which would split it.", "The remaining notes are on the crystal's structure and ground state.", "r²SCAN+U can choose the wrong magnetic order, or give one to a crystal that really has none."], "caution": "The crystal's structure or ground state is in some doubt; see the notes after the results.", "structure": {"cell": {"a": 5.099, "c": 9.709}, "sites": [["Y", "2b", 0, 0, 0], ["Cr", "2c", "1/3", "2/3", 0.25], ["Ta", "2d", "2/3", "1/3", 0.25], ["O", "12i", 0.0097, 0.366, 0.1404]], "relaxed_in": "r²SCAN+U (U = 1 eV on Cr)", "starting_structure": "a calculated one from the Open Quantum Materials Database"}, "values": {"sites": {"Y": {"Vzz_1e21_V_per_m2": -2.75, "asymmetry": 0.0}, "Cr": {"Vzz_1e21_V_per_m2": 9.63, "asymmetry": 0.0, "isotope": "53Cr", "quadrupole_coupling_size_MHz": 34.9, "highest_NQR_line_MHz": 17.5}, "Ta": {"Vzz_1e21_V_per_m2": 13.3, "asymmetry": 0.0, "isotope": "181Ta", "quadrupole_coupling_size_MHz": 1018, "highest_NQR_line_MHz": 218}, "O": {"Vzz_1e21_V_per_m2": 3.59, "asymmetry": 0.3, "Vzz_axis": "towards a neighbouring Cr", "isotope": "17O", "quadrupole_coupling_size_MHz": 2.22, "highest_NQR_line_MHz": 0.656}}}, "ground_state": {"method": "r²SCAN+U", "program": "dft", "energy_above_hull_meV_per_atom": 84, "magnetic_order": "ferromagnetic"}, "notes_on_the_results": {"notes": ["By Löwdin's projections, O's p orbital along the axis of Vzz holds 1.60 electrons, and the two across it 1.68 each on average. These counts move charge from anions to cations, so they compare only between sites with like neighbours, and to about 0.03 electron. In our tests an imbalance of under 0.2 electron followed the gradient poorly.", "The remaining notes are on the crystal's structure and ground state.", "The electrons with a U may settle in several states, and this is the lowest that a search found in this cell.", "In our tests on oxides of tetravalent or pentavalent Cr, so narrow a gap in r²SCAN with a U was typically a quarter of HSE06's. So it may be several times too narrow, though the only one that we could set against measurement was too wide."]}, "run_times": {"this_property": ["r²SCAN+U single point with electric field gradients (18 atoms, 256 k-points, spin-polarised): 19 s on 16 vCPUs (AMD EPYC).", "r²SCAN+U single point (18 atoms, 256 k-points, spin-polarised): 21 s on 16 vCPUs (AMD EPYC).", "Together these used 11 vCPU-minutes."]}}